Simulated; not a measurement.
{"formula": "Cs2Ag2TiS4", "space_group": "P4_2/mcm", "property": "relaxed structure and ground state", "method": {"name": "PBE", "program": "VASP 6.6.1", "in_general": "The crystal is relaxed with density functional theory in VASP, a plane-wave PAW code, using PBE, a GGA functional, with spin. DFT starts from a learned potential's guess (PET-MAD or PET-OMat) where that lies near the starting structure, and from the starting structure too where the guess goes far. A few collinear magnetic orders are tried wherever a moment survives, and the relaxation keeps the starting symmetry unless such an order lowers it. All this is at 0 K, for perfectly ordered crystals, without zero-point energy, spin–orbit coupling, a Hubbard U or long-range dispersion forces. VASP gives the energies, forces and stresses, and our own optimiser moves the atoms and the cell, with the stress corrected for the finite cutoff."}, "values": {"volume_Å3_per_atom": 28.87, "density_g_per_cm3": 4.2, "formation_energy_eV_per_atom": -1.029, "band_gap_eV": 1.61, "least_direct_gap_eV": 1.87, "magnetic_order": "none"}, "structure": {"cell": {"a": 6.097, "c": 13.982}, "sites": [["Cs", "4i", 0.2651, 0.2651, 0], ["Ag", "4e", 0, 0.5, 0.25], ["Ti", "2b", 0, 0, 0.25], ["S", "8o", 0.2139, 0.2139, 0.3488]], "relaxed_in": "PBE", "starting_structure": "a measured one from the Crystallography Open Database", "before_relaxation": {"space_group": "P4_2/mcm", "cell": {"a": 6.024, "c": 13.566}, "sites": [["Cs", "4i", 0.2714, 0.2714, 0], ["Ag", "4e", 0, 0.5, 0.25], ["Ti", "2b", 0, 0, 0.25], ["S", "8o", 0.2148, 0.2148, 0.3519]]}}, "measured": ["Measured at 153 K: a = 6.024 Å and c = 13.566 Å (Huang and Ibers, Inorganic Chemistry, 2001; COD 4319682). The relaxed volume is 5.6% larger. In the measured cell, the relaxed fractional coordinates put every atom within 0.06 Å of its measured place."], "notes_on_the_results": {"notes": ["Relaxed Cs₂Ag₂TiS₄: space group P4_2/mcm, 18 atoms in the primitive cell, 28.87 Å³ per atom, 4.20 g/cm³", "Neighbours: Cs has 8 S (4 at 3.62 and 4 at 3.83 Å) [CsS₈ cube]. Ag has 4 S at 2.58 Å and 2 Ti at 3.05 Å [AgS₄ tetrahedron, angles 95 to 119°]. Ti has 4 S at 2.30 Å and 4 Ag at 3.05 Å [TiS₄ tetrahedron]. S has 1 Ti at 2.30 Å, 2 Ag at 2.58 Å and 4 Cs (2 at 3.62 and 2 at 3.83 Å).", "Formation energy: −1.029 eV per atom, from bcc Cs (space group Im-3m), fcc Ag (space group Fm-3m), hcp Ti (space group P6_3/mmc) and orthorhombic S₈ (space group Fddd).", "Magnetism: no moments survive from a start with parallel spins.", "Band gap (PBE): 1.61 eV, indirect, from M to Γ. The least direct gap is 1.87 eV, at M."]}, "run_times": {"this_calculation": ["VASP, PBE single point, 2 runs (18 atoms): 77 s (18 k-points, spin-polarised, light settings) and 2.9 min (75 k-points) on 32 vCPUs (Intel Xeon).", "The learned potential PET-OMat, finite-difference Hessian to precondition DFT's relaxation (18 atoms): 10 s on 4 vCPUs (AMD EPYC).", "VASP, PBE relaxation (18 atoms, 18 k-points, 3 steps): 1.8 min on 32 vCPUs (Intel Xeon).", "VASP, PBE single point with band energies (18 atoms, 16 k-points, bands at 41 k-points): 7.2 min on 32 vCPUs (Intel Xeon).", "Together these used 7.0 vCPU-hours."]}}